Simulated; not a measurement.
{"formula": "YSc2Se3", "space_group": "Immm", "property": "plasma frequency and Fermi velocity", "method": {"name": "r²SCAN", "program": "The DFT code and BoltzTraP2 26.3.1", "known_error": "In our tests on 28 metals, its plasma frequencies missed the measured ones by 13% in the median and were mostly too high, most of all in the magnets Fe and FeSn, at 1.7 and 2.6 times the measured."}, "notes": ["BoltzTraP2 interpolated the bands from 1734 irreducible k-points. The sums over the Fermi surface are at 300 K, without spin–orbit coupling. The plasma frequency is Drude's, unscreened. All electrons are taken to have one mean free path λ, which isn't calculated. Correlations that make electrons heavier are left out."], "values": {"plasma_frequency_eV": 4.92, "rms_fermi_velocity_1e5_m_per_s": 6.05, "resistivity_times_mean_free_path_1e-16_ohm_m2": 12.9, "lowest_plasma_frequency_eV": 3.79, "highest_plasma_frequency_eV": 5.71, "resistivity_times_mean_free_path_along_best_axis_1e-16_ohm_m2": 9.84, "resistivity_times_mean_free_path_along_worst_axis_1e-16_ohm_m2": 20.3}, "structure": {"cell": {"a": 3.947, "b": 5.57, "c": 11.784}, "sites": [["Y", "2a", 0, 0, 0], ["Sc", "4i", 0, 0, 0.3434], ["Se", "2d", 0.5, 0, 0.5], ["Se", "4j", 0.5, 0, 0.1769]], "relaxed_in": "r²SCAN", "starting_structure": "a calculated one from the Alexandria database"}, "ground_state": {"method": "r²SCAN", "program": "dft", "energy_above_hull_meV_per_atom": 35, "magnetic_order": "none"}, "notes_on_the_results": {"notes": ["The plasma frequency is 5.71 eV along b, 5.07 along a and 3.79 along c, with a root mean square of 4.92. On their own k-mesh, these sums have 0.55 states per eV and atom at the Fermi level.", "The resistivity times λ is 9.84 × 10⁻¹⁶ Ω m² along b, 12.2 along a and 20.3 along c, with a harmonic mean of 12.9."]}, "run_times": {"this_property": ["r²SCAN single point with band energies (6 atoms, 360 k-points, bands at 98 k-points): 12 s on 4 vCPUs (AMD EPYC).", "r²SCAN single point with band energies, 6 runs (6 atoms, 360 k-points): from 7 s (bands at 249 k-points) to 31 s (bands at 1,734 k-points) on 16 vCPUs (AMD EPYC), summing to 78 s.", "BoltzTraP2, band interpolation and Boltzmann transport, 4 runs (6 atoms, 6 bands): from 6 s (98 irreducible k-points) to 20 s (1,734 irreducible k-points) on 4 vCPUs (AMD EPYC), summing to 40 s.", "Together these used 24 vCPU-minutes."]}}